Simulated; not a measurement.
{"formula": "Ba4SrSb3O12", "space_group": "Im-3m", "property": "plasma frequency and Fermi velocity", "method": {"name": "r²SCAN", "program": "The DFT code and BoltzTraP2 26.3.1", "known_error": "In our tests on 28 metals, its plasma frequencies missed the measured ones by 13% in the median and were mostly too high, most of all in the magnets Fe and FeSn, at 1.7 and 2.6 times the measured."}, "notes": ["BoltzTraP2 interpolated the bands from 84 irreducible k-points. The sums over the Fermi surface are at 300 K, without spin–orbit coupling. The plasma frequency is Drude's, unscreened. All electrons are taken to have one mean free path λ, which isn't calculated. Correlations that make electrons heavier are left out."], "caution": "The crystal's structure or ground state is in some doubt; see the notes after the results.", "values": {"plasma_frequency_eV": 2.01, "rms_fermi_velocity_1e5_m_per_s": 4.65, "resistivity_times_mean_free_path_1e-16_ohm_m2": 57.2}, "structure": {"cell": {"a": 8.497}, "sites": [["Ba", "8c", 0.25, 0.25, 0.25], ["Sr", "2a", 0, 0, 0], ["Sb", "6b", 0, 0.5, 0.5], ["O", "12d", 0.25, 0, 0.5], ["O", "12e", 0.2731, 0, 0]], "relaxed_in": "r²SCAN", "starting_structure": "a calculated one from the Alexandria database"}, "ground_state": {"method": "r²SCAN", "program": "dft", "energy_above_hull_meV_per_atom": 66, "magnetic_order": "none"}, "notes_on_the_results": {"notes": ["On their own k-mesh, these sums have 0.11 states per eV and atom at the Fermi level.", "The remaining notes are on the crystal's structure and ground state.", "The ground state's Fermi level lies about 1.2 eV above a gap of about 2.2 eV, with 1 electron between them for every 20 atoms.", "By the formula's charges, its Sb has a partly filled s shell, so in the real crystal those ions may split into two valences and open a gap. In our tests BaBiO₃, SrBiO₃ and BiO₂ were metals with one Bi site, but had gaps in lower forms with two."]}, "run_times": {"this_property": ["r²SCAN single point with band energies, 5 runs (20 atoms, 6×6×6 k-mesh): from 10 s (bands at 20 k-points) to 61 s (bands at 320 k-points) on 16 vCPUs (Intel Xeon), summing to 2.5 min.", "BoltzTraP2, band interpolation and Boltzmann transport, 3 runs (20 atoms, 2 bands): from 2 s (35 irreducible k-points) to 3 s (20 irreducible k-points) on 4 vCPUs (AMD EPYC), summing to 7 s.", "Together these used 40 vCPU-minutes."]}}